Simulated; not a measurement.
{"formula": "La2CoNi3", "space_group": "R-3m", "property": "magnetocrystalline anisotropy and orbital moments", "method": {"name": "r²SCAN with spin–orbit coupling, in the projected form, by second variation, summed by tetrahedra", "program": "dft", "known_error": "On 20 ferromagnetic metals in our tests, given their measured structures and orders, it had the measured easy direction for 16 and the anisotropy constant within a factor of two for 10, but another order can reverse its sign. r²SCAN has no unique form for spins that can tilt. On 60 random magnets with small cells, in the DFT code but with smearing, older PAW data and coarser k-meshes, the spin–orbit part in its multicollinear form, which we trust less, differed from the projected form's by a median of 21%, and had the other sign for 6. In the projected form, second variation came within 10% of self-consistent runs for 56 of the 58 of those that had both."}, "notes": ["The anisotropy is for 0 K, and includes the dipolar energy. We haven't tested the orbital moments against measurements.", "The remaining notes are on the crystal's structure and ground state.", "r²SCAN puts the magnetic metals Cr, Fe and Co too low in energy beside many of their compounds, so one that has been made can seem unstable, most of all where that element is among its competing phases.", "r²SCAN can give a metal moments that are too large, or that the real one lacks, and can choose the wrong order."], "caution": "The crystal's structure or ground state is in some doubt; see the notes after the results.", "structure": {"cell": {"a": 5.16, "c": 12.732}, "sites": [["La", "6c", 0, 0, 0.3756], ["Ni", "9d", 0.5, 0, 0.5], ["Co", "3a", 0, 0, 0]], "relaxed_in": "r²SCAN", "starting_structure": "a guess, made by putting other elements into a known structure and scaling its cell"}, "values": {"anisotropy_constant_MJ_per_m3": 0.14, "anisotropy_energy_meV_per_magnetic_atom": 0.083, "easy_axis": "c", "hard_axis": "a", "direction_is_clear_of_the_k_point_error": true, "orbital_moments_μB": {"spins along c": {"La": 0.0, "Ni": 0.012, "Co": 0.064}, "spins along [120]": {"La": -0.006, "Ni": 0.015, "Co": 0.068}}}, "ground_state": {"method": "r²SCAN", "program": "dft", "energy_above_hull_meV_per_atom": 82, "magnetic_order": "antiferromagnetic"}, "notes_on_the_results": {"notes": ["In the calculated order, spins are opposed in 2/3 of the Co–Co pairs at 5.16 Å and in 1/3 at 5.19 Å. The real crystal's pattern can be another.", "Spin–orbit coupling is added to the collinear state by second variation. In r²SCAN the spin moments within atomic spheres are La ±0.05; Ni ±0.18 and 0.00; Co ±1.29 μB.", "The easiest direction is c. Spins along [120] cost 0.083 meV per magnetic atom more, and along a, the hardest, 0.121. The barrier between the first two is K = 0.136 MJ/m³, to within about 0.017 from the k-points and how they are summed. The order has less symmetry than the crystal, and this is for the domain whose spins are reversed by the shortest step along [110] and kept by that along a.", "In meV per magnetic atom, the energy along [120] less that along c is made of +0.096 from spin–orbit coupling in second variation with smearing, −0.021 from removing the smearing and +0.007 from the dipolar fields between the atoms (without a sample's shape). Half the change in each element's spin–orbit energy is La −0.031, Ni +0.005, Co +0.119. That splits what two elements cause together equally between them, and would add up to the first part if second order were exact.", "Orbital moments are means over a site's atoms, projected on orthogonalised (Löwdin) atomic orbitals, in second variation, and positive where parallel to the atom's spin.", "The dipolar part is summed over the spin density of the run without spin–orbit coupling. It leaves out each atom's field on itself, taking an atom to be all the points that lie nearest to it. With touching spheres as the atoms, it would be +0.009 meV per magnetic atom, in place of +0.007.", "In its projected form, r²SCAN sees the spin density only along the direction that is being tested, so a tilt of the spins away from that direction has no exchange field.", "The finest k-mesh has 1,568 points. The directions' energies are summed on it by tetrahedra, which have no smearing but converge more slowly with the k-mesh. The density, the spin and orbital moments and the elements' shares have a Gaussian smearing of 0.1 eV. The PAW data and the cutoff, of 561 eV, are the defaults of the DFT code.", "The remaining notes are on the crystal's structure and ground state.", "In its magnetic order, a distortion strains the crystal by up to 1.4% and shifts atoms by up to 0.01 Å, which is averaged out in the structure that is given."]}, "run_times": {"this_property": ["r²SCAN single point (12 atoms, 196 k-points, spin-polarised): 33 s on 8 vCPUs (Intel Xeon).", "NumPy and SciPy, dipolar sum over the spin density: 4 s on 8 vCPUs (Intel Xeon).", "r²SCAN single point with force-theorem magnetic anisotropy, continued from the converged state (12 atoms, 196 k-points, 1,568-point k-mesh for the non-self-consistent bands, spin-polarised): 6.1 min on 8 vCPUs (Intel Xeon).", "Together these used 53 vCPU-minutes."]}}